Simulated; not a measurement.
{"formula": "Ti2Ni2AlSb", "space_group": "I-42d", "property": "Seebeck coefficient against doping and temperature", "of": {"carriers": "holes"}, "method": {"name": "Boltzmann equation at a constant relaxation time, on HSE06's bands with spin–orbit coupling, as our own script fitted them to its levels and r²SCAN's", "program": "The DFT code and BoltzTraP2 26.3.1", "known_error": "In our tests on 16 doped crystals with gaps under 1 eV in r²SCAN, it missed 66 measured coefficients by 20 μV/K in the median, and nine in ten by under 70."}, "notes": ["BoltzTraP2 interpolated the bands from 193 k-points that symmetry leaves distinct, and misses further points near the edges by about 2 meV.", "In an intermetallic compound of a transition metal, HSE06 can make the gap far too wide.", "Each mass is that of one parabolic band with as many holes and the same conductivity or Seebeck coefficient. Those are of the holes alone, and count the undoped crystal's own among them.", "The values without an axis are for grains of all orientations side by side.", "While one sign of carrier conducts, the coefficient depends on how the relaxation time changes with energy, and not on its length. The second set of values has scattering in proportion to the density of states, which in doped crystals missed measurements by more, nearly always falling short, and sometimes had the wrong sign.", "Doping only moves the Fermi level in the static crystal's bands, which is crude at 10²¹ per cm³. Phonon drag and polarons are left out, and whether the crystal can be so doped or so heated isn't calculated.", "The remaining notes are on the crystal's structure and ground state.", "In an intermetallic compound, boride, carbide or silicide of a transition metal, the gap in r²SCAN can be too wide as well as too narrow."], "caution": "Some of these results are doubtful; see the notes after them.", "values": {"net_doping_per_cm3": [1e+18, 1e+19, 1e+20, 1e+21], "seebeck_coefficient_microvolt_per_K": {"300 K": [731, 533, 336, 150], "600 K": [627, 604, 408, 212], "900 K": [-263, 134, 428, 242]}, "seebeck_coefficient_with_scattering_by_density_of_states_microvolt_per_K": {"300 K": [681, 483, 288, 108], "600 K": [-115, 548, 371, 179], "900 K": [-456, -387, 330, 220]}, "seebeck_coefficient_by_axis_microvolt_per_K": {"a": {"300 K": [735, 537, 340, 153], "600 K": [632, 606, 409, 213], "900 K": [-255, 144, 429, 242]}, "c": {"300 K": [722, 523, 326, 141], "600 K": [615, 599, 404, 210], "900 K": [-280, 110, 426, 242]}}, "conductivity_over_relaxation_time_1e18_per_ohm_m_s": {"300 K": [0.016, 0.16, 1.6, 14], "600 K": [0.013, 0.12, 1.2, 11], "900 K": [0.2, 0.18, 0.92, 8.6]}, "conductivity_over_relaxation_time_by_axis_1e18_per_ohm_m_s": {"a": {"300 K": [0.016, 0.16, 1.6, 15], "600 K": [0.014, 0.12, 1.2, 12], "900 K": [0.21, 0.19, 0.99, 9.3]}, "c": {"300 K": [0.014, 0.14, 1.4, 12], "600 K": [0.012, 0.1, 1.0, 9.2], "900 K": [0.18, 0.16, 0.78, 7.3]}}, "undoped_seebeck_coefficient_microvolt_per_K": {"600 K": -377, "900 K": -299}, "undoped_seebeck_coefficient_with_scattering_by_density_of_states_microvolt_per_K": {"600 K": -656, "900 K": -455}, "undoped_seebeck_coefficient_by_axis_microvolt_per_K": {"a": {"600 K": -367, "900 K": -293}, "c": {"600 K": -400, "900 K": -314}}, "undoped_conductivity_over_relaxation_time_1e18_per_ohm_m_s": {"600 K": 0.0095, "900 K": 0.21}, "undoped_conductivity_over_relaxation_time_by_axis_1e18_per_ohm_m_s": {"a": {"600 K": 0.01, "900 K": 0.22}, "c": {"600 K": 0.0085, "900 K": 0.19}}, "undoped_carriers_of_each_sign_per_cm3": {"600 K": 1.9e+17, "900 K": 4.9e+18}, "fermi_level_below_the_valence_band_top_eV": {"300 K": [-0.16, -0.1, -0.04, 0.03], "600 K": [-0.38, -0.26, -0.14, -0.01], "900 K": [-0.48, -0.42, -0.26, -0.07]}, "conductivity_mass_in_electron_masses": {"300 K": [1.8, 1.8, 1.8, 2.0], "600 K": [2.4, 2.4, 2.4, 2.6], "900 K": [3.1, 3.1, 3.1, 3.3]}, "seebeck_mass_in_electron_masses": {"300 K": [6.3, 6.3, 6.3, 6.1], "600 K": [5.5, 5.5, 5.5, 5.3], "900 K": [4.8, 4.8, 4.7, 4.6]}, "highest_power_factor_over_relaxation_time_1e10_W_per_m_K2_s": {"300 K": 32, "600 K": 49, "900 K": 50}, "doping_at_that_power_factor_per_cm3": {"300 K": 8e+20, "600 K": 1e+21, "900 K": 1e+21}, "seebeck_coefficient_at_that_power_factor_microvolt_per_K": {"300 K": 167, "600 K": 212, "900 K": 242}, "gap_of_these_bands_eV": 0.79}, "structure": {"cell": {"a": 5.797, "c": 11.597}, "sites": [["Ti", "8c", 0, 0, 0.2432], ["Ni", "8d", 0.2422, 0.25, 0.125], ["Al", "4a", 0, 0, 0], ["Sb", "4b", 0, 0, 0.5]], "relaxed_in": "r²SCAN", "starting_structure": "a calculated one from the Open Quantum Materials Database"}, "ground_state": {"method": "r²SCAN", "program": "dft", "energy_above_hull_meV_per_atom": 0, "magnetic_order": "none"}, "notes_on_the_results": {"notes": ["The bands are r²SCAN's, corrected by a fit to HSE06's own levels at 35 k-points. Near the edges the fit misses a point that is left out of it by about 5 meV, on average.", "The bands have a gap of 0.79 eV, against a gap of 0.69 eV in r²SCAN with spin–orbit coupling. HSE06 was made self-consistent on a thin k-mesh, which can widen a narrow gap by about 0.05 eV.", "Within 0.3 eV of their top, the valence bands have maxima at a point near k = (0.18, 0, 0.35) (8 valleys, in one spin–orbit branch), at Γ (one valley, shared by 3 bands of one spin, 0.01 eV lower), at Γ (one valley, 0.04 eV lower), at the zone-boundary point k = (0, 0, 1) (one valley, 0.14 eV lower) and further off at other points. Here k is in the reciprocal axes of the conventional cell. Valleys with a barrier of under 15 meV between them count as one. Where the coupling parts the spins, a valley that is named for a point may lie beside it.", "The undoped crystal's own electrons and holes change the coefficient by 10 μV/K or more up to 10¹⁸ per cm³ at 600 K and up to 10²⁰ at 900 K, and the second set's often at heavier doping and lower temperature too. Those values, of which some even have their sign reversed, hang on the gap, and on giving electrons and holes the same relaxation time.", "The undoped values hang on the gap, and the coefficient above all on the assumption that electrons and holes have the same relaxation time. At 300 K the gap is too wide for the sums to give them.", "The highest power factor is sought among the dopings of 10¹⁷ to 10²¹ per cm³ that give the coefficient the carriers' own sign, and leave the Fermi level within 0.5 eV of the gap. At 600 and 900 K it is still rising at one of those limits."]}, "run_times": {"this_property": ["r²SCAN+SOC single point with band energies, 7 runs (12 atoms, 5×5×5 k-mesh): from 12 s (bands at 6 k-points) to 33 s (bands at 54 k-points) on 16 vCPUs (AMD EPYC), summing to 2.6 min.", "Gaussian-process model of a hybrid's correction to the bands, 3 runs: 1 to 2 s each on 4 vCPUs (Intel Xeon), summing to 5 s.", "HSE06+SOC single point with band energies, 2 runs (12 atoms, 16 k-points, light settings): 2.3 min (bands at 12 k-points) and 4.2 min (bands at 18 k-points) on 16 vCPUs (AMD EPYC).", "BoltzTraP2, band interpolation and Boltzmann transport (12 atoms, 26 bands, 193 irreducible k-points): 8 s on 4 vCPUs (Intel Xeon).", "BoltzTraP2, band interpolation and search for valleys (12 atoms, 26 bands, 193 irreducible k-points): 3 s on 4 vCPUs (Intel Xeon).", "Together these used 2.4 vCPU-hours."]}}